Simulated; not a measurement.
{"formula": "Sr2Pd4SnAs3", "space_group": "P-4m2", "property": "electric field gradients and quadrupole couplings", "method": {"name": "r²SCAN", "program": "dft", "known_error": "In our tests on 74 crystals, 83 quadrupole couplings of various elements lay typically 10% from the measured ones, and within 25% four times in five, though small ones can be far off."}, "notes": ["The gradients are for atoms at rest. Vzz is the tensor's principal value of largest size. A coupling is the size of eQVzz/h, for the isotope's tabulated quadrupole moment Q (Stone, IAEA, INDC(NDS)-0833, 2021). A site's number counts its element's sites in the structure's order.", "Spin–orbit coupling is left out, which can move the gradients at and beside Sn. In our tests it moved some heavy elements' by next to nothing, and Bi's in Bi₂Se₃ by over half."], "caution": "Some of these results are doubtful; see the notes after them.", "structure": {"cell": {"a": 4.417, "c": 10.603}, "sites": [["Sr", "2g", 0, 0.5, 0.2376], ["Pd", "1a", 0, 0, 0], ["Pd", "1b", 0.5, 0.5, 0], ["Pd", "2g", 0, 0.5, 0.6398], ["Sn", "1c", 0.5, 0.5, 0.5], ["As", "1d", 0, 0, 0.5], ["As", "2g", 0, 0.5, 0.8749]], "relaxed_in": "r²SCAN", "starting_structure": "a calculated one from the Alexandria database"}, "values": {"sites": {"Sr": {"Vzz_1e21_V_per_m2": -1.64, "asymmetry": 0.89, "isotope": "87Sr", "quadrupole_coupling_size_MHz": 12.1, "highest_NQR_line_MHz": 1.89}, "Pd1": {"Vzz_1e21_V_per_m2": null}, "Pd2": {"Vzz_1e21_V_per_m2": null}, "Pd3": {"Vzz_1e21_V_per_m2": null}, "Sn": {"Vzz_1e21_V_per_m2": -19.7, "asymmetry": 0.0}, "As1": {"Vzz_1e21_V_per_m2": -8.86, "asymmetry": 0.0, "Vzz_axis": "along c", "isotope": "75As", "quadrupole_coupling_size_MHz": 66.6, "highest_NQR_line_MHz": 33.3}, "As2": {"Vzz_1e21_V_per_m2": -2.58, "asymmetry": 0.7, "Vzz_axis": "at right angles to c", "isotope": "75As", "quadrupole_coupling_size_MHz": 19.4, "highest_NQR_line_MHz": 10.5}}}, "ground_state": {"method": "r²SCAN", "program": "dft", "energy_above_hull_meV_per_atom": 64, "magnetic_order": "none"}, "notes_on_the_results": {"notes": ["In 10²¹ V/m², Vzz comes out as +2.93 (asymmetry 0.00) at Pd1, +2.29 (asymmetry 0.00) at Pd2 and −2.9 (asymmetry 0.82) at Pd3. That isn't given as a value, since it's what is left of large parts that cancel, on which our codes have disagreed.", "By Löwdin's projections, As1's p orbital along the axis of Vzz holds 1.29 electrons, and the two across it 1.12 each on average; As2's p orbital along the axis of Vzz holds 1.26 electrons, and the two across it 1.21 each on average. These counts move charge from anions to cations, so they compare only between sites with like neighbours, and to about 0.03 electron. In our tests an imbalance of under 0.2 electron followed the gradient poorly.", "At Sr and Sn, a coarser mesh of k-points may change the gradient by up to a quarter, or by 0.04 × 10²¹ V/m² where it is small.", "Where the asymmetry is near 1, Vzz's sign and axis say little."]}, "run_times": {"this_property": ["r²SCAN single point with electric field gradients, 2 runs (10 atoms): 21 s (968 k-points) and 37 s (1,960 k-points) on 16 vCPUs (AMD EPYC).", "r²SCAN single point (10 atoms, 432 k-points): 51 s on 4 vCPUs (AMD EPYC).", "Together these used 19 vCPU-minutes."]}}